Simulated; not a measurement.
{"formula": "Bi2WO6", "space_group": "Aea2", "property": "point defect", "of": {"defect": "O vacancy", "site": ["O", "8b", 0.2341, 0.2494, 0.7131]}, "method": {"name": "DD-RSH-CAM supercell at one k-point, with the atoms held where r²SCAN left them after a search in PBEsol, and corrected for its size", "program": "VASP 6.6.1, with our DFT code for the band gap and the permittivities, and pydefect 0.10.1 for the correction", "known_error": "Seven anion vacancies' levels were 0.2 eV from measured ones on average."}, "notes": ["VASP then ran DD-RSH-CAM on three of the defect's structures and on the perfect cell, with the atoms held. Those are the states that were stable in r²SCAN or might become so, and the hybrid hasn't tested any other charge. The valence-band top is the perfect cell's highest level, moved by r²SCAN's step from its k-point to the true top, and the gap of 3.9 eV is DD-RSH-CAM's by our DFT code. These values leave out spin–orbit coupling, which hardly changes the ground state's gap. DD-RSH-CAM's share of exact exchange falls from 100% at short range to 18% at long range, which is the inverse of the crystal's electronic permittivity, and is half way between at 0.4 Å. Where a band edge is made of d levels whose shell isn't full, DD-RSH-CAM's gap can be far too wide: by 1 to 3 eV in the monoxides from MnO to NiO (Liu et al., 2020, J. Phys.: Condens. Matter 32, 015502). In our tests it is 0.7 eV too wide in TiO₂, whose shell is empty, and in LiCoO₂, whose cobalt has no moment, it is 6.5 eV where HSE06 gives 4.2."], "caution": "Some of these results are doubtful; see the notes after them.", "structure": {"cell": {"a": 5.496, "b": 16.562, "c": 5.518}, "sites": [["Bi", "8b", 0.0246, 0.1733, 0], ["W", "4a", 0, 0, 0.463], ["O", "8b", 0.0774, 0.1071, 0.3889], ["O", "8b", 0.2341, 0.2494, 0.7131], ["O", "8b", 0.2434, 0.4795, 0.1703]], "relaxed_in": "r²SCAN", "starting_structure": "a calculated one from the Materials Project"}, "values": {"host_band_gap_eV": 3.92, "stable_charges": [2, 0], "further_charges_may_be_stable": true, "transition_levels": [{"charges": "+2/0", "above_valence_band_eV": 3.13, "below_conduction_band_eV": 0.79}]}, "ground_state": {"method": "r²SCAN", "program": "our DFT code", "energy_above_hull_meV_per_atom": 0, "magnetic_order": "none"}, "notes_on_the_results": {"notes": ["By its imaginary polar vibration the perfect crystal would distort at 0 K, and these numbers are for the undistorted form.", "Charges from +2 to 0 were calculated, in a supercell of 72 atoms whose images lie 10.3 Å apart. There, at one k-point, VASP relaxed nine defect structures with PBEsol, and then, with r²SCAN, the best at each charge that the defect held. A relaxation stops, often at its first step in the second functional, once it is predicted to gain under 4 meV more in the first or 8 meV in the second, and that gain is counted. One that runs out of steps may have up to 50 meV left. The size correction (after Kumagai and Oba) uses a static permittivity taken as 31 to 48 by axis. In our DFT code's perturbation theory with r²SCAN a polar vibration is imaginary, at 33i cm⁻¹, so the crystal has no static permittivity of its own, and that vibration is taken as real and very soft. Of three sites it is on the one that is lowest at a charge of +2, by 0.27 and 0.39 eV in PBEsol. Its other charges were started only there, and on another site its levels may differ.", "As the Fermi level rises through the gap, the defect's charge goes from +2 to 0. (+2/0) lies 3.13 eV above the valence-band top and 0.79 eV below the conduction-band bottom. It takes more than one electron at once (negative U), and there the charge +1 lies 0.25 eV higher. No negative state was found to be stable in the gap.", "Counting from the valence-band top, the study from r²SCAN's energies, in HSE06's gap of 3.3 eV, has (+2/0) at 2.73 eV. That puts (+2/0) 0.57 eV below HSE06's conduction-band bottom.", "At a charge of +2, its 4 nearest Bi (at first 2.18 to 2.59 Å away) move by 0.1 to 0.4 Å outwards. At a charge of 0, its 4 nearest Bi (at first 2.18 to 2.59 Å away) move by up to 0.1 Å outwards and 0.3 Å inwards.", "No run was made at a negative charge, since the search stops where PBEsol shows no level of the defect's own for more electrons, so such a state isn't ruled out.", "The remaining notes are on the crystal's structure and ground state.", "Without spin–orbit coupling, a wide gap in r²SCAN of an oxide of Bi is typically within about 10% of the measured edge of absorption."]}, "run_times": {"this_property": ["Our DFT code, r²SCAN DFPT permittivity and Born charges with their ground state (18 atoms, 75 k-points, 144-point k-mesh for the field's response in a reduced basis): 3.1 min on 16 vCPUs (AMD EPYC).", "Our DFT code, RPA@r²SCAN dielectric matrix at one q-point with its ground state (18 atoms, 4 k-points, 1,048 empty bands, 150 eV screening cutoff): 21 s on 16 vCPUs (AMD EPYC).", "Our DFT code, DD-RSH-CAM single point (18 atoms, 36 k-points): 44 s on 16 vCPUs (AMD EPYC).", "Our DFT code, DD-RSH-CAM's screened stand-in single point with band energies (18 atoms, 36 k-points, bands at 1 k-point): 58 s on 16 vCPUs (AMD EPYC).", "Our DFT code, r²SCAN single point (18 atoms, 36 k-points): 6 s on 4 vCPUs (AMD EPYC).", "Our DFT code, HSE06 single point (18 atoms, 36 k-points): 36 s on 16 vCPUs (AMD EPYC).", "Our DFT code, r²SCAN single point with band energies (18 atoms, 100 k-points, bands at 4 k-points): 16 s on 4 vCPUs (AMD EPYC).", "Our DFT code, r²SCAN DFPT Γ-point phonons, permittivity and Born charges with their ground state (18 atoms, 75 k-points, 144-point k-mesh for the field's response in a reduced basis): 8.1 min on 16 vCPUs (AMD EPYC).", "pydefect, finite-size charge corrections, 13 runs: 2 to 3 s each on 4 vCPUs (Intel Xeon), summing to 29 s.", "Its runs, timed or not, include those on the perfect crystal, and the semilocal search for the defect's structures."]}}